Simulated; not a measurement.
{"property": "formation energy and charge levels of a defect in a 2D semiconductor or insulator", "host": "monolayer InSe (GaSe type)", "formula": "InSe", "defect": "Al on a site of In", "symbol": "Al_In", "series": ["Atoms on a site of In, in monolayer InSe, with what is put in changing", "Monolayers with Al on the site of a cation, with the host changing"], "method": "Plane-wave PAW DFT in our DFT code, on a free-standing monolayer that repeats only in its plane, with no symmetry and no vibrations. r²SCAN+rVV10 made 58 rough relaxations in a cell of 36 sites at one k-point, from different sites, remade bonds, random moves and net spins, and from the lowest neutral shapes among 120 relaxations in the learned potential PET-MAD and in another. r²SCAN+rVV10 relaxed the lowest few at each charge in the main cell of 144 sites at Γ, and HSE06, which has no dispersion here, relaxed the lowest few of those, and each charge's shape at the next. r²SCAN+rVV10 also tried HSE06's lowest. rev-vdW-DF2 relaxed only r²SCAN+rVV10's lowest, or failing that HSE06's. Each of these three functionals has its own lattice, which is held. Forces were brought under 0.025 eV/Å. The charges from −2 to +2 were tried. The screened hybrid is a single point on HSE06's structure. It is r²SCAN with a share of exact exchange that follows the sheet's calculated screening, from 14% at short range to 100% at long range. Spin–orbit coupling is only in the values that name it, which are single points with any moment along the normal. Each listed charge's lowest state in the main cell was tested by our DFT code's search for lower electronic states. A charged cell is corrected to a lone defect by our own form of the dielectric-slab correction (after Komsa and others, Phys. Rev. X 4, 031044), with r²SCAN+rVV10's static polarisabilities and the far atoms' potentials.", "lab_check_and_known_error": "This kind missed its lab check for levels, sites and ionisation energies, and passed it for the type of doping. The levels were measured by tunnelling in Mo and W dichalcogenides on substrates, while these sheets are free, and are themselves uncertain by 0.1 to 0.35 eV. With spin–orbit shifts added, HSE06's one-electron levels missed 21 measured depths by 0.30 eV on average (14% of the gap, against a mark of 10%), mostly by being shallower, and ordered 87% of clearly different pairs rightly. Its charge transition levels missed 12 by 0.29 eV (15%), the screened hybrid's by 0.27 (14%), and both ordered only 55% rightly. HSE06 had the measured type of doping in 24 of 26 cases, and the site, shape or spin in 10 of 14, some of them measured on thicker crystals, and two hosts' ionisation energies missed by 3% on average. Before doubtful measurements were set aside those were 25 of 29, 10 of 15 and, for three hosts, 6%. No formation energy was checked against a measurement. In r²SCAN+rVV10, and mostly in Mo and W dichalcogenides, a cell about twice as large moved formation energies and levels by 0.02 eV on average (under 1% of the mean energy or gap), though a shallow carrier's can move by 0.2. In that functional VASP repeated 49 formation energies to 0.02 eV on average (0.7% of their mean size), and 99 levels to under 0.01 eV (0.3% of the gap). In 59 cases from across this kind, a search with three times the starts found an HSE06 state that was over 0.1 eV lower (4% of a typical gap) at 10 of 195 charges, by up to 0.85 eV, though at none in a Mo or W dichalcogenide.", "definitions": "A defect counts as named while its guests stay near their sites and no other atom leaves its own by most of a bond. Other defects of the same atoms, such as swaps, weren't searched in full. Charge transition levels are thermodynamic, between the lowest shapes and spins found at each charge, and include the weakly screened energy of charging a sheet in vacuum. Of the band gaps, only the screened hybrid's and G₀W₀'s have that energy too, so a level just beyond another method's edge (a negative depth) can be inside a free sheet's gap. The screened hybrid's depths can be a few tenths of an eV too large, as its gap is mostly wider than G₀W₀'s and lacks spin–orbit coupling. A substrate or a dielectric would narrow the gap, and make donors and acceptors shallower. A carrier spreads over the cell if its mean weight on the outer half of the atoms is over 60% of that on all. A charge that is only such a carrier isn't counted, and a method that doesn't hold a charge has no value for its levels. A defect that is positive at mid-gap acts as a donor, and one that is negative as an acceptor, while a neutral one may still be a deep trap. There two charges are given where a level lies within 0.1 eV, and a neutral defect's spread carrier counts as given up. The screening length is 2π times the in-plane polarisability. One-electron levels are Kohn–Sham eigenvalues above that method's valence band, aligned by the far atoms with no charge correction. They're among the ten bands on either side of the last filled one, less those that spread over the cell. Without spin or spin–orbit coupling each holds two electrons. HSE06's solid reservoirs have r²SCAN+rVV10's cells, which are scaled to its own minimum unless they hold layers, chains or molecules. In a limit that is rich in one of the host's elements, the monolayer sets the other's, and no further compound is considered. A method in which the monolayer is unstable against its elements has no such limits. Heights count from the bent sheet, and nearest atoms are in Å from the defect's middle, with z along the normal. Moments are Hirshfeld's. A small v is a vacancy.", "notes": ["At the charge -1, r²SCAN+rVV10 didn't hold a further electron at the defect.", "At the charge -2, r²SCAN+rVV10 didn't hold a further electron at the defect.", "In the screened hybrid the charge +1 is stable over less than 0.15 eV, which is within the method's error."], "host_values": {"lattice_constants_Å": {"HSE06": [4.039], "r²SCAN+rVV10": [4.007], "rev-vdW-DF2": [4.049]}, "bonds_in_HSE06_Å": {"In–Se": [2.65], "In–In": [2.8]}, "band_gap_eV": {"HSE06": 2.27, "screened hybrid": 3.18, "r²SCAN+rVV10": 2.07, "rev-vdW-DF2": 1.46, "r²SCAN+rVV10 with spin–orbit coupling": 2.05, "G₀W₀ from r²SCAN, on HSE06's structure": 3.02}, "valence_band_from_the_vacuum_eV": {"HSE06": -6.43, "screened hybrid": -6.95, "r²SCAN+rVV10": -6.27, "rev-vdW-DF2": -6.16, "r²SCAN+rVV10 with spin–orbit coupling": -6.24}, "static_screening_length_in_r²SCAN+rVV10_Å": 40.1, "carriers_trapped_by_the_perfect_sheet": {"about": "In the same cells and methods, the sheet with no defect was searched for a pair of holes or of electrons that traps itself, from joined atoms and broken bonds, and in HSE06 for a single carrier, from a few distortions. A positive depth means that they are lower trapped than in the band, and a negative one that the state is metastable. No barrier to trapping was calculated, and none of this was checked against a measurement.", "states": [{"carriers": "a hole", "structure_in_HSE06": "No bond is made or broken. The largest moment is 0.09 μB, on Se.", "transition": "(+1/0)", "above_the_valence_band_eV": {"HSE06": -0.24, "screened hybrid": 0.2}}, {"carriers": "two holes", "structure_in_HSE06": "One In lies 1.09 Å outwards from a site of In, with 3 Se at 2.52 Å. One In lies 1.09 Å outwards from a site of In, with 3 Se at 2.52 Å. Those two sites are 2.80 Å apart, one above the other.", "transition": "(+2/0)", "above_the_valence_band_eV": {"HSE06": -0.41, "screened hybrid": -0.05, "r²SCAN+rVV10": -0.74}}]}, "formation_energy_eV_per_formula_unit": {"HSE06": -1.29, "r²SCAN+rVV10": -1.2, "rev-vdW-DF2": -0.89}}, "formation_energy_when_neutral_eV": {"from fcc Al and solid In (I4/mmm)": {"HSE06": -0.44, "r²SCAN+rVV10": -0.4, "rev-vdW-DF2": -0.56}, "on the two limits": "They are lower bounds, since a guest's own compounds with the host's elements may form first, which can raise them by several eV.", "In-rich, with Al from fcc Al": {"HSE06": -0.44, "r²SCAN+rVV10": -0.4, "rev-vdW-DF2": -0.56}, "Se-rich, with Al from fcc Al": {"HSE06": -1.74, "r²SCAN+rVV10": -1.6, "rev-vdW-DF2": -1.45}}, "charge_with_the_Fermi_level_at_mid_gap": {"HSE06": "0", "screened hybrid": "0", "r²SCAN+rVV10": "0", "rev-vdW-DF2": "0"}, "charges_stable_within_the_gap": {"HSE06": [0], "screened hybrid": [1, 0]}, "charge_transition_levels": [{"transition": "(+2/+1)", "caution": "Some of these results are doubtful; see the notes after them.", "from_the_vacuum_eV": {"HSE06": -6.86, "screened hybrid": -7.05, "r²SCAN+rVV10": -7.18, "rev-vdW-DF2": -7.18, "r²SCAN+rVV10 with spin–orbit coupling": -7.19}, "above_the_valence_band_eV": {"HSE06": -0.43, "screened hybrid": -0.11, "r²SCAN+rVV10": -0.91, "rev-vdW-DF2": -1.02, "r²SCAN+rVV10 with spin–orbit coupling": -0.95}, "below_the_conduction_band_eV": {"HSE06": 2.7, "screened hybrid": 3.28, "r²SCAN+rVV10": 2.99, "rev-vdW-DF2": 2.48, "r²SCAN+rVV10 with spin–orbit coupling": 3.0}, "notes_on_the_results": {"caution": ["In HSE06 and the screened hybrid the perfect sheet's own level for trapped holes is deeper than this one or within 0.2 eV of it, so in this step the defect holds them little better, if at all. At the charge +2 the carrier is lower when spread over the cell in r²SCAN+rVV10, where a higher state that holds it is counted."]}}, {"transition": "(+1/0)", "from_the_vacuum_eV": {"HSE06": -6.6, "screened hybrid": -6.64, "r²SCAN+rVV10": -6.53, "rev-vdW-DF2": -6.43, "r²SCAN+rVV10 with spin–orbit coupling": -6.51}, "above_the_valence_band_eV": {"HSE06": -0.16, "screened hybrid": 0.3, "r²SCAN+rVV10": -0.26, "rev-vdW-DF2": -0.27, "r²SCAN+rVV10 with spin–orbit coupling": -0.27}, "below_the_conduction_band_eV": {"HSE06": 2.43, "screened hybrid": 2.88, "r²SCAN+rVV10": 2.33, "rev-vdW-DF2": 1.73, "r²SCAN+rVV10 with spin–orbit coupling": 2.32}, "notes_on_the_results": {"caution": ["In HSE06 and the screened hybrid the perfect sheet's own level for trapped holes is deeper than this one or within 0.2 eV of it, so in this step the defect holds them little better, if at all."]}}], "agreement_of_the_methods": "HSE06, r²SCAN+rVV10 and rev-vdW-DF2 agree on the sign of the formation energy from the elements, and span 0.16 eV, or 29% of the largest. HSE06, screened hybrid, r²SCAN+rVV10 and rev-vdW-DF2 agree on its charge at mid-gap. From the vacuum, the 4 functionals' (+2/+1) levels span 0.32 eV, or 14% of HSE06's gap. From the vacuum, the 4 functionals' (+1/0) levels span 0.21 eV, or 9% of HSE06's gap.", "states": [{"charge": 2, "method": "HSE06", "net_spin_μB": 0, "structure": "One Al lies 1.07 Å outwards from a site of In, with 3 Se at 2.32 Å. From it, that site's other neighbours are 1 In at 4.84 Å.", "Bader_charges_e": ["Al +2.14"], "one_electron_levels_in_the_gap_eV": {"HSE06": ["2.00: empty, 55% on Se, 41% on In", "2.19: empty, 47% on Se, 43% on In, 11% on Al"], "r²SCAN+rVV10 with spin–orbit coupling": ["1.51 (×2): empty", "1.86 (×2): empty"]}, "charge_correction_eV": 2.76, "nearest_atoms": ["Al 0.00 0.00 2.34", "Se 2.00 -1.16 2.54", "Se -2.00 -1.16 2.54", "Se 0.00 2.31 2.55", "In 0.00 0.00 -2.50"]}, {"charge": 1, "method": "HSE06", "net_spin_μB": 1, "structure": "One Al lies 0.21 Å outwards from a site of In, with 3 Se at 2.39 Å and 1 In at 2.90 Å.", "largest_moments_μB": ["In 0.19", "Al 0.13", "Se 0.10", "Se 0.10", "Se 0.10", "Se 0.08", "Se 0.08"], "Bader_charges_e": ["Al +1.88"], "one_electron_levels_in_the_gap_eV": {"HSE06": ["0.47: down, empty, 58% on Se, 28% on In, 14% on Al"], "r²SCAN+rVV10 with spin–orbit coupling": ["0.08: empty"]}, "charge_correction_eV": 0.68, "nearest_atoms": ["Al 0.00 0.00 1.58", "Se 0.00 2.23 2.43", "Se 1.93 -1.12 2.43", "Se -1.93 -1.12 2.43", "In 0.00 0.00 -1.32", "In -2.11 3.52 1.36", "In 2.00 -3.58 1.36", "In 4.10 0.06 1.36", "In 2.11 3.52 1.36", "In -4.10 0.06 1.36", "In -2.00 -3.58 1.36"]}, {"charge": 0, "method": "HSE06", "net_spin_μB": 0, "structure": "One Al lies 0.11 Å outwards from a site of In, with 3 Se at 2.44 Å and 1 In at 2.71 Å.", "Bader_charges_e": ["Al +1.96"], "one_electron_levels_in_the_gap_eV": {"HSE06": ["0.02: filled, 66% on Se, 30% on In"], "r²SCAN+rVV10 with spin–orbit coupling": ["0.03 (×2): filled"]}, "nearest_atoms": ["Al 0.00 0.00 1.49", "Se 1.91 -1.10 2.54", "Se -1.91 -1.10 2.54", "Se 0.00 2.20 2.54", "In 0.00 0.00 -1.21", "In -2.03 3.47 1.35", "In 1.99 -3.49 1.35", "In -4.02 0.03 1.35", "In 2.03 3.47 1.35", "In -1.99 -3.49 1.35", "In 4.02 0.03 1.35"]}], "run_times": ["r²SCAN+rVV10 single point in our DFT code (36 atoms): 12 s on 4 vCPUs (AMD EPYC).", "r²SCAN+rVV10 rough relaxations of the search, up to eight in turn, in our DFT code, 14 runs (36 atoms): 27 to 865 s each on 4 vCPUs (AMD EPYC, Intel Xeon).", "relaxations with a learned potential, and not DFT (36 atoms): 5 s on one shared H100.", "relaxations with the learned potential PET-MAD, and not DFT (36 atoms): 54 s on 16 vCPUs (Intel Xeon).", "r²SCAN+rVV10 single point in our DFT code, 5 runs (144 atoms): 79 to 195 s each on 16 vCPUs (AMD EPYC).", "r²SCAN+rVV10 relaxation in our DFT code, 7 runs (144 atoms): 118 to 582 s each on 16 vCPUs (AMD EPYC, Intel Xeon).", "HSE06 single point in our DFT code (144 atoms): 15 s on one H200.", "HSE06 relaxation in our DFT code, 4 runs (144 atoms): 432 to 2,206 s each on 16 vCPUs (AMD EPYC, Intel Xeon).", "HSE06 relaxation in our DFT code, 3 runs (144 atoms): 14 to 38 s each on one H200.", "HSE06 relaxation in our DFT code (144 atoms): 19 s on one H100.", "HSE06 search for a lower electronic state in our DFT code (144 atoms): 2,950 s on 32 vCPUs (Intel Xeon).", "r²SCAN+rVV10 search for a lower electronic state in our DFT code, 3 runs (144 atoms): 238 to 935 s each on 16 vCPUs (AMD EPYC, Intel Xeon).", "screened hybrid single point in our DFT code (144 atoms): 53 s on one H200.", "screened hybrid single point with a search for a lower electronic state in our DFT code (144 atoms): 76 s on one H100.", "rev-vdW-DF2 single point in our DFT code (144 atoms): 48 s on 16 vCPUs (AMD EPYC).", "rev-vdW-DF2 relaxation with a search for a lower electronic state in our DFT code, 3 runs (144 atoms): 191 to 535 s each on 16 vCPUs (AMD EPYC, Intel Xeon).", "r²SCAN+rVV10 spin–orbit single point in our DFT code (144 atoms): 18 s on one H200.", "r²SCAN+rVV10 spin–orbit single point with a search for a lower electronic state in our DFT code (144 atoms): 20 s on one H100.", "HSE06 search for a lower electronic state in our DFT code, 2 runs (144 atoms): 48 to 56 s each on one H200.", "screened hybrid single point with a search for a lower electronic state in our DFT code, 2 runs (144 atoms): 74 to 166 s each on one H200.", "r²SCAN+rVV10 spin–orbit single point with a search for a lower electronic state in our DFT code, 2 runs (144 atoms): 16 to 55 s each on one H200."]}